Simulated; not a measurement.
{"formula": "VIr", "space_group": "P4/mmm", "property": "Bader charges", "method": {"name": "r²SCAN, with Bader's analysis of the density", "program": "our DFT code", "known_error": "In our tests on over 100 crystals, our DFT code's and VASP's mean charges of an element differed by 0.01 e in the median, and by about 0.3 e at most, in perchlorates, where our DFT code's match a calculation with all the electrons."}, "notes": ["A Bader charge is not an oxidation state: in a salt it's usually smaller, and in an alloy it also counts how the atoms share the space.", "Our own script averages the atoms' charges, and gives any maximum of the density on a bond between two like atoms of a non-metal or metalloid to those atoms.", "Electrons between the atoms, as in an electride, count as an atom's unless the density has a maximum there.", "The values leave out spin–orbit coupling.", "The remaining notes are on the crystal's structure and ground state.", "A real form can lie above another if it is made at high pressure or temperature. DFT can also misrank two forms, as r²SCAN puts rutile above anatase, and hcp Co above bcc.", "r²SCAN can give a metal moments that are too large, or that the real one lacks, and can choose the wrong order."], "caution": "The crystal's structure or ground state is in some doubt; see the notes after the results.", "structure": {"cell": {"a": 2.751, "c": 3.629}, "sites": [["V", "1a", 0, 0, 0], ["Ir", "1d", 0.5, 0.5, 0.5]], "relaxed_in": "r²SCAN", "starting_structure": "a calculated one from the Materials Project"}, "values": {"mean_charges_e": {"V": 1.2, "Ir": -1.2}, "mean_basin_volumes_Å3": {"V": 9.1, "Ir": 18.3}}, "ground_state": {"method": "r²SCAN", "program": "our DFT code", "energy_above_hull_meV_per_atom": 42, "magnetic_order": "antiferromagnetic"}, "notes_on_the_results": {"notes": ["The remaining notes are on the crystal's structure and ground state.", "The crystal lies 42 meV per atom above another structure of this formula, a measured one (COD 2310206) in space group Cmmm.", "In its magnetic order, a distortion shifts atoms by up to 0.02 Å, which is averaged out in the structure that is given."]}, "run_times": {"this_property": ["Our DFT code, r²SCAN single point with Bader charges (8 atoms, 1,872 k-points, spin-polarised): 26 s on 16 vCPUs (AMD EPYC)."]}}